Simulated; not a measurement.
{"formula": "Zr2Fe2Ga", "space_group": "P4/mbm", "property": "magnetic ordering temperature, exchange couplings and magnons", "method": {"name": "r²SCAN linear response, with a classical Monte Carlo", "program": "The DFT code and UppASD 6.0.2"}, "notes": ["The spins are turned slightly, with all the electrons free to relax, and the energy is mapped on E = −Σ J e·e over pairs of unit vectors, so a positive J favours parallel spins.", "The Curie–Weiss temperature is much rougher than an ordering temperature, and can have the wrong sign where couplings compete.", "A coupling's neighbours are the number of such pairs that an atom of its first site has, on average.", "The remaining notes are on the crystal's structure and ground state.", "r²SCAN puts the magnetic metals Cr, Fe and Co too low in energy beside many of their compounds, so one that has been made can seem unstable, most of all where that element is among its competing phases.", "r²SCAN can give a metal moments that are too large, or that the real one lacks, and can choose the wrong order."], "caution": "Some of these results are doubtful; see the notes after them.", "structure": {"cell": {"a": 6.93, "c": 3.512}, "sites": [["Zr", "4g", 0.1816, 0.6816, 0], ["Fe", "4h", 0.3858, 0.8858, 0.5], ["Ga", "2b", 0, 0, 0.5]], "relaxed_in": "r²SCAN", "starting_structure": "a guess, made by putting other elements into a known structure and scaling its cell"}, "values": {"curie_temperature_K": 582, "mean_field_temperature_K": 1250, "curie_weiss_temperature_K": 1250, "model_keeps_the_order": true, "magnon_bandwidth_meV": 731, "mean_spins_with_what_they_induce_μB": {"Fe": 1.64}, "chief_couplings": [{"pair": "Fe–Fe", "distance_Å": 2.24, "neighbours": 1, "J_meV": 192.4}, {"pair": "Fe–Fe", "distance_Å": 3.51, "neighbours": 2, "J_meV": 29.8}, {"pair": "Fe–Fe", "distance_Å": 3.94, "neighbours": 4, "J_meV": 6.5}, {"pair": "Fe–Fe", "distance_Å": 4.16, "neighbours": 2, "J_meV": 0.8}, {"pair": "Fe–Fe", "distance_Å": 5.28, "neighbours": 8, "J_meV": 3.7}, {"pair": "Fe–Fe", "distance_Å": 5.58, "neighbours": 2, "J_meV": 8.8}, {"pair": "Fe–Fe", "distance_Å": 6.12, "neighbours": 4, "J_meV": 4.6}]}, "ground_state": {"method": "r²SCAN", "program": "dft", "energy_above_hull_meV_per_atom": 227, "magnetic_order": "ferromagnetic"}, "notes_on_the_results": {"notes": ["In this calculation it is a metal. The moment on Zr (0.47 μB) counts as induced, and not as a spin. Induced moments are by Hirshfeld's partitioning.", "All of one atom's couplings add up to: Fe +324 meV. The model fades them out between 12 and 24 Å, and each sum is of the faded ones, though the chief couplings are given whole.", "In the model this order is stable against every small turn, so no spiral, canting or other order lies lower.", "The magnons are from linear spin-wave theory without anisotropy, and the stiffness D of ħω = Dq² is 292 meV Å², the geometric mean of three principal values that run from 240 to 420. That is an exchange stiffness A of 4.6 pJ/m. But the long waves depend too much on distant couplings for that to be given as a value. The higher magnons would be broadened by the electrons' spin flips.", "The response is on a k-mesh of 500 points, with a smearing of 0.1 eV.", "A metal's distant couplings converge slowly. In our test on 142 metals of up to 16 atoms, by the force theorem, a k-mesh 1.5 times as fine, with the couplings faded out by 36 Å, changed the mean-field temperature by a median 1%. It changed those stiffnesses and magnon speeds that we would give as values by a median 3%, and one in ten by over 14%, and it reversed the order's stability against small turns in 9 of the metals."]}, "run_times": {"this_property": ["r²SCAN single point (10 atoms, 80 k-points, spin-polarised, light settings): 10 s on 4 vCPUs (AMD EPYC).", "r²SCAN single point with exchange couplings (10 atoms, 500 k-points, spin-polarised): 6.3 min on 8 vCPUs (Intel Xeon).", "UppASD, classical Heisenberg Monte Carlo temperature scan with the model's ground state and spin waves (4 spins and 2,754 couplings per cell, supercells of some thousands of spins): 4.6 min on 4 vCPUs (Intel Xeon).", "Together these used 69 vCPU-minutes."]}}